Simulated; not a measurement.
{"formula": "LaNi2SnN", "space_group": "Cmcm", "property": "electric field gradients and quadrupole couplings", "method": {"name": "r²SCAN", "program": "our DFT code", "known_error": "In our tests on 74 crystals, 83 quadrupole couplings of various elements lay typically 10% from the measured ones, and within 25% four times in five, though small ones can be far off."}, "notes": ["The gradients are for atoms at rest. Vzz is the tensor's principal value of largest size. A coupling is the size of eQVzz/h, for the isotope's tabulated quadrupole moment Q (Stone, IAEA, INDC(NDS)-0833, 2021).", "Spin–orbit coupling is left out, which can move the gradients at and beside Sn. In our tests it moved some heavy elements' by next to nothing, and Bi's in Bi₂Se₃ by over half.", "The gradient at Ni is less sure than the known error says. In our repeats of gradients over 0.3 × 10²¹ V/m² that passed our other checks, our DFT code's and VASP's sizes differed by over a quarter at 17 of 48 sites of Ni and 12 of 44 of Ir, against 4% of all others."], "caution": "Some of these results are doubtful; see the notes after them.", "structure": {"cell": {"a": 3.737, "b": 12.169, "c": 7.192}, "sites": [["La", "4c", 0, 0.4665, 0.25], ["Ni", "8f", 0, 0.1513, 0.0494], ["Sn", "4c", 0, 0.7346, 0.25], ["N", "4a", 0, 0, 0]], "relaxed_in": "r²SCAN", "starting_structure": "a calculated one from the Alexandria database"}, "values": {"sites": {"La": {"Vzz_1e21_V_per_m2": 14.8, "asymmetry": 0.34, "isotope": "139La", "quadrupole_coupling_size_MHz": 73.6, "highest_NQR_line_MHz": 15.6}, "Ni": {"Vzz_1e21_V_per_m2": 1.47, "asymmetry": 0.79, "isotope": "61Ni", "quadrupole_coupling_size_MHz": 5.76, "highest_NQR_line_MHz": 3.16}, "Sn": {"Vzz_1e21_V_per_m2": -4.14, "asymmetry": 0.92}, "N": {"Vzz_1e21_V_per_m2": 2.82, "asymmetry": 0.01, "Vzz_axis": "towards a neighbouring Ni", "isotope": "14N", "quadrupole_coupling_size_MHz": 1.39, "highest_NQR_line_MHz": 1.05}}}, "ground_state": {"method": "r²SCAN", "program": "our DFT code", "energy_above_hull_meV_per_atom": 94, "magnetic_order": "none"}, "notes_on_the_results": {"notes": ["Among the atoms of N, Vzz lies along 2 different directions.", "By Löwdin's projections, N's p orbital along the axis of Vzz holds 1.36 electrons, and the two across it 1.43 each on average. These counts move charge from anions to cations, so they compare only between sites with like neighbours, and to about 0.03 electron. In our tests an imbalance of under 0.2 electron followed the gradient poorly.", "At La, Ni and Sn, a coarser mesh of k-points may change the gradient by up to a quarter, or by 0.04 × 10²¹ V/m² where it is small.", "Where the asymmetry is near 1, Vzz's sign and axis say little."]}, "run_times": {"this_property": ["Our DFT code, r²SCAN single point with electric field gradients, 2 runs (10 atoms): 25 s (1,152 k-points) and 56 s (2,400 k-points) on 16 vCPUs (Intel Xeon).", "Our DFT code, r²SCAN single point (10 atoms, 540 k-points): 61 s on 4 vCPUs (Intel Xeon).", "Together these used 26 vCPU-minutes."]}}